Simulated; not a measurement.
{"subject": "Segregation of Cl in place of Si to the coincidence interface of B20 CoSi(001) with Ta-terminated WC-type TaN(0001)", "series": ["Guests in place of Si at the coincidence interface of B20 CoSi(001) with Ta-terminated WC-type TaN(0001), in which the guest changes", "Cl in place of Si at the interfaces of CoSi (B20), in which the other material or the faces that meet changes"], "method": "Plane-wave PAW r²SCAN, at a cutoff of 510 eV, with no spin–orbit coupling, zero-point energy or entropy. The periodic cell has 307 sites and one guest for every 1.54 nm² of the interface, 8.8 Å from its images. Its size is fixed, and its second interface, whose atoms are held, is 11.5 Å away across the CoSi. The learned potential PET-MAD proposed forms at the interface from 97 starts. r²SCAN relaxed 7 of those forms, mostly the likeliest to be lowest. The perfect crystal, in a cell of 128 sites, was searched likewise. Throughout, the perfect crystal included, the guest replaces one Si atom. It may prefer another sort of site, which isn't compared here. A guest beside a vacancy wasn't tried, and a large one may lie lower there. Nor was it tried on the sites of the TaN or inside that, where it may lie lower. Relaxations ran to 0.015 eV/Å, looser than the program's default, on 3 k-points with a Gaussian smearing of 0.25 eV. Each energy is a single point on 18 k-points, at a smearing of 0.15 eV, with a search for lower electronic states, extrapolated to no smearing. In those the program solves a few k-points and interpolates to the rest, which isn't its default, and the search's trials take a coarser mesh. The other cells' meshes are about as dense. The other methods are such single points on r²SCAN's lowest structures, scaled to their own volume of CoSi: PBEsol (480 eV, lengths × 1.0007) and RPBE (480 eV, lengths × 1.0174). Neighbours are an element's atoms up to 1.25 times as far as its nearest. A segregation energy is a form's energy less that of the guest's lowest form in the perfect crystal, so a negative one means that the interface binds it. Whether the guest would dissolve or precipitate isn't tested.", "known_errors": "In our tests on 6 cases at interfaces, twice the area moved the lowest segregation energy by 0.04 eV on average (8% of the mean size, and at most 0.11 eV), and the change in the work of separation by 0.07 eV on average (8% of the mean size, and at most 0.18 eV). Harder searches on other potentials found a form over 0.05 eV lower, in the bulk or at the interface, in none of 20 random cases, and on the faces in 4 of 20. None of those tests had a compound wire or SiO2. ", "lab_check": "Too few measurements could be compared to pass or fail our segregation energies at interfaces. Against the only one, a loosely measured enthalpy at Al's interface with Al₂O₃, r²SCAN bound the guest too weakly, by 57% of the measured size.", "clean_interface": {"method": "r²SCAN", "surface_cells_of_wire_and_partner": [8, 21], "angle_between_their_shortest_lattice_vectors_deg": 0.0, "wire_strain_percent": 0, "partner_principal_strains_percent": [-0.5, -1.5], "wire_thickness_A": 11.5, "partner_thickness_A": 10.9, "wire_atoms_in_a_full_layer": 32, "wire_atoms_added_at_the_interface": 0, "wires_outer_layers": [{"atoms": 32, "spacing_from_the_partners_first_layer_A": 2.45}], "pairs_across_the_interface": {"Co-N": {"shortest_A": 3.55}, "Co-Ta": {"shortest_A": 2.39, "within_3.55_A": {"pairs_per_nm2": 27.3, "mean_A": 2.94}}, "Si-N": {"shortest_A": 3.57}, "Si-Ta": {"shortest_A": 2.43, "within_3.37_A": {"pairs_per_nm2": 27.3, "mean_A": 2.88}}}, "work_of_separation_J_m2": 4.14, "work_of_parting_one_layer_within_the_wire_J_m2": 3.03, "doubts": ["Some of these results are doubtful; see the notes after them."], "found_by": "learned potentials' searches over translations and the number of the wire's formula units, with the lowest forms relaxed in r²SCAN. The orientation and termination were chosen, and the interface was kept sharp.", "notes_on_the_results": {"doubts": ["It has an electronic state 0.25 eV a cell below the one in which it was relaxed."]}}, "doubts": ["Some of these results are doubtful; see the notes after them."], "in_the_perfect_crystal": [{"form": "in place of Si", "r²SCAN": {"site_without_the_guest": {"neighbours": "7 Co at a mean 2.35 Å and 6 Si at a mean 2.71 Å", "Voronoi_volume_A3": 10.6}, "guest_to_neighbours_A": {"Co": [2.16, 2.16, 2.16, 2.56, 2.56, 2.56, 2.68], "Si": [2.73, 2.73, 2.73, 2.9, 2.9, 2.9]}, "guest_Voronoi_volume_A3": 11.2, "largest_move_of_the_host_A": 0.11, "guest_Bader_charge_e": -0.56}}], "at_the_interface": [{"form": "in place of Si, 1.4 Å from the plane (the roomiest site)", "such_places_per_nm2": 0.65, "r²SCAN": {"site_without_the_guest": {"neighbours": "5 Co at a mean 2.39 Å, 4 Si at a mean 2.78 Å and 3 Ta at a mean 2.98 Å", "Voronoi_volume_A3": 12.7}, "guest_off_that_site_A": 0.52, "guest_to_neighbours_A": {"Co": [2.07, 2.31, 2.31], "Ta": [2.4], "Si": [2.75, 2.79, 2.99, 3.2]}, "guest_Voronoi_volume_A3": 13.5, "largest_move_of_the_host_A": 0.24, "guest_Bader_charge_e": -0.67, "segregation_energy_eV": -2.25}}, {"form": "in place of Si, 0.8 Å from the plane", "such_places_per_nm2": 0.65, "r²SCAN": {"site_without_the_guest": {"neighbours": "5 Co at a mean 2.39 Å, 5 Si at a mean 2.87 Å and 3 Ta at a mean 2.90 Å", "Voronoi_volume_A3": 12.6}, "guest_off_that_site_A": 0.67, "guest_to_neighbours_A": {"Co": [2.16, 2.28], "Ta": [2.38, 2.54, 2.79], "Si": [2.67, 3.0, 3.27]}, "guest_Voronoi_volume_A3": 13.9, "largest_move_of_the_host_A": 0.28, "guest_Bader_charge_e": -0.76, "segregation_energy_eV": -2.16}}, {"form": "in place of Si, 0.7 Å from the plane", "such_places_per_nm2": 0.65, "r²SCAN": {"site_without_the_guest": {"neighbours": "6 Co at a mean 2.44 Å, 5 Si at a mean 2.84 Å and 3 Ta at a mean 3.00 Å", "Voronoi_volume_A3": 12.5}, "guest_off_that_site_A": 0.74, "guest_to_neighbours_A": {"Co": [2.29, 2.43, 2.78], "Ta": [2.4, 2.44, 2.64], "Si": [2.89, 2.91, 3.27, 3.39, 3.48]}, "guest_Voronoi_volume_A3": 14.1, "largest_move_of_the_host_A": 0.31, "guest_Bader_charge_e": -0.76, "segregation_energy_eV": -2.03}}, {"form": "in place of Si, 1.3 Å from the plane", "such_places_per_nm2": 0.65, "r²SCAN": {"site_without_the_guest": {"neighbours": "5 Co at a mean 2.30 Å, 3 Si at a mean 2.54 Å and 1 Ta at a mean 2.43 Å", "Voronoi_volume_A3": 11.6}, "guest_to_neighbours_A": {"Co": [2.11, 2.13, 2.18, 2.27], "Ta": [2.33], "Si": [2.61, 2.63, 2.8]}, "guest_Voronoi_volume_A3": 11.5, "largest_move_of_the_host_A": 0.22, "guest_Bader_charge_e": -0.76, "segregation_energy_eV": -1.91}}, {"form": "in place of Si, 0.4 Å from the plane", "such_places_per_nm2": 0.65, "r²SCAN": {"site_without_the_guest": {"neighbours": "5 Co at a mean 2.36 Å, 3 Ta at a mean 2.79 Å and 3 Si at a mean 2.63 Å", "Voronoi_volume_A3": 12.0}, "guest_off_that_site_A": 1.19, "guest_to_neighbours_A": {"Co": [2.07], "Ta": [2.28, 2.3, 2.39], "Si": [2.61, 2.81]}, "guest_Voronoi_volume_A3": 13.5, "largest_move_of_the_host_A": 0.24, "guest_Bader_charge_e": -0.85, "segregation_energy_eV": -1.85}}, {"form": "in place of Si, 0.8 Å from the plane", "such_places_per_nm2": 0.65, "r²SCAN": {"site_without_the_guest": {"neighbours": "6 Co at a mean 2.39 Å, 5 Si at a mean 2.76 Å and 3 Ta at a mean 3.18 Å", "Voronoi_volume_A3": 12.0}, "guest_off_that_site_A": 0.89, "guest_to_neighbours_A": {"Co": [2.25, 2.26, 2.36], "Ta": [2.44, 2.53, 2.71], "Si": [2.7, 3.02, 3.23, 3.29]}, "guest_Voronoi_volume_A3": 13.4, "largest_move_of_the_host_A": 0.42, "guest_Bader_charge_e": -0.78, "segregation_energy_eV": -1.6}}, {"form": "in place of Si, 3.4 Å from the plane (the tightest site)", "such_places_per_nm2": 0.65, "r²SCAN": {"site_without_the_guest": {"neighbours": "7 Co at a mean 2.33 Å and 6 Si at a mean 2.75 Å", "Voronoi_volume_A3": 10.4}, "guest_to_neighbours_A": {"Co": [2.07, 2.12, 2.26, 2.4, 2.46, 2.54], "Si": [2.71, 2.77, 2.82, 2.96, 3.0, 3.05]}, "guest_Voronoi_volume_A3": 11.2, "largest_move_of_the_host_A": 0.28, "guest_Bader_charge_e": -0.6, "segregation_energy_eV": -0.52}}], "lowest_form": {"segregation_energy_eV": {"r²SCAN": -2.25, "PBEsol": -2.02, "RPBE": -1.99}, "agreement": "The methods agree on the sign. In r²SCAN, PBEsol and RPBE the interface binds the guest. They span 0.26 eV, or 12% of the largest."}, "cohesion": {"method": "The cell is parted between its two materials by 13 Å of vacuum, with a dipole correction, and relaxed. The change in the work of separation is the guest's energy on the faces less that in its lowest form at the interface (Rice and Wang's measure), so a positive one strengthens it and a negative one embrittles it. This is ideal brittle parting, with no plasticity, and it matters only as far as the guest gathers there. r²SCAN relaxed 9 forms on the faces, all but one from the potential. The two materials stay joined at the cell's second interface.", "lab_check": "This sort missed its lab check, of the sign of a guest's effect on adhesion. With the guest in the lowest form that counted on either face, r²SCAN (in some cases r²SCAN+rVV10) had the right sign in 12 of 13 cases where it lowers a measured adhesion, and in 6 of 11 where it raises one (3 of 11 before we found values on oxides' faces unsound, and stopped counting them). With the guest kept on the wire's face those were 9 of 13 and 9 of 11. Most of the measurements are loose, and a bare face can be far more reactive than a real one.", "doubts": ["Some of these results are doubtful; see the notes after them."], "with_the_guest_on_the_face_of_the_wire": {"form": "1.2 Å beyond the outermost plane of the face of CoSi, with one Si site left empty 1.5 Å away", "r²SCAN": {"site_without_the_guest": {"neighbours": "5 Co at a mean 2.36 Å and 3 Si at a mean 2.66 Å"}, "guest_off_that_site_A": 1.52, "guest_to_neighbours_A": {"Co": [2.28, 2.38, 2.62]}, "largest_move_of_the_host_A": 0.09, "guest_Bader_charge_e": -0.57, "change_in_work_function_eV": 0.06, "segregation_energy_eV": -5.41}, "change_in_work_of_separation_eV_per_guest": {"r²SCAN": -3.16, "PBEsol": -2.4, "RPBE": -2.76}, "at_this_coverage": {"r²SCAN": {"J_m2": -0.33, "percent_of_the_clean_work": -8.0}}, "agreement": "The methods agree on the sign. In r²SCAN, PBEsol and RPBE it lowers the work of this parting, which isn't the easiest. They span 0.76 eV, or 24% of the largest."}, "with_the_guest_on_the_face_of_the_other_material": {"form": "1.8 Å beyond the outermost plane of the face of TaN, with one Si site left empty on the other face", "r²SCAN": {"site_without_the_guest": {"neighbours": "5 Co at a mean 2.36 Å and 3 Si at a mean 2.66 Å"}, "guest_to_neighbours_A": {"Ta": [2.53, 2.53, 2.53], "N": [3.28]}, "largest_move_of_the_host_A": 0.13, "guest_Bader_charge_e": -0.69, "change_in_work_function_eV": -0.15, "segregation_energy_eV": -6.43}, "change_in_work_of_separation_eV_per_guest": {"r²SCAN": -4.18, "PBEsol": -3.27, "RPBE": -3.74}, "at_this_coverage": {"r²SCAN": {"J_m2": -0.44, "percent_of_the_clean_work": -10.5}}, "agreement": "The methods agree on the sign. In r²SCAN, PBEsol and RPBE it lowers the work of separation of the interface. They span 0.91 eV, or 22% of the largest."}, "notes_on_the_results": {"doubts": ["In r²SCAN and RPBE, on the faces, the cell without the guest is magnetic, which may be an artefact.", "The clean CoSi parts more easily within itself, so this isn't where the joint would break, and its own atoms may also gain by staying on the other face."]}}, "structure": {"about": "The lowest form at the interface, relaxed in r²SCAN, in Å, from the guest outwards. The interface is normal to z.", "cell": [[8.764, 0.0, 0.0], [-4.382, 17.529, 0.0], [-0.312, -1.051, 22.454]], "atoms": "Cl 0.00 0.00 0.00; Co 2.07 -0.15 0.01; Co 0.49 -2.18 -0.59; Co 0.41 2.16 -0.72; Ta 0.83 0.19 2.25; Si -1.87 2.01 0.04; Si -1.84 -2.09 -0.02; Co -2.89 -0.04 0.03; Si 1.76 -0.95 -2.22; Ta -2.02 0.24 2.23; Co -1.77 1.24 -2.14; Si 0.38 1.24 -2.93; Co -0.43 -0.97 -3.12; Ta -0.56 -2.41 2.20; Si 2.80 1.99 -0.03; Si -2.49 -0.87 -2.20; Ta -0.57 2.80 2.16; Co 2.62 1.21 -2.16; Si 2.98 -2.19 -0.09; N -0.58 1.08 3.68; Ta 2.27 -2.31 2.22; N 0.85 -1.45 3.68; Co -1.64 -3.15 -2.05; Si 4.00 -0.11 -0.95; Si 0.42 -3.08 -2.88; Ta 3.76 0.19 2.06; Ta 2.33 2.78 2.31; Si -0.44 -4.28 -0.16; Si -0.44 4.30 -0.29; Si 1.74 3.41 -2.08; N -2.05 -1.48 3.61; N 2.33 1.03 3.65; Co 1.78 4.11 0.19; Co -0.48 3.39 -2.96; Co -3.91 2.15 -0.90; Co 1.88 -4.18 0.07; Co 2.65 -3.12 -2.17; Ta -3.53 -2.28 2.04; Co 1.71 -0.04 -4.36; Si -2.58 3.46 -2.09; Ta -3.56 2.71 2.14; Co -2.66 4.24 0.20; Co -2.77 -4.22 0.06; Co -2.65 -0.05 -4.36; Co 3.93 -0.98 -3.13; Si -1.78 2.10 -4.34; N -3.50 1.04 3.63; Si -3.97 1.27 -3.02; Ta 0.88 0.21 5.10; N 0.87 3.59 3.70; Si -0.41 -0.10 -5.22; Si -1.77 -2.30 -4.37; N 3.80 -1.46 3.59; Ta 0.88 -4.91 2.20; N -0.56 -4.00 3.70; Si 2.58 2.10 -4.35; Ta -2.04 0.20 5.08; Co 4.93 -2.21 -1.04; N -2.04 3.54 3.69; Si 2.58 -2.29 -4.39; Ta -0.58 -2.31 5.08; Co 0.44 2.15 -5.21; Ta -2.02 -4.85 2.26; Co 0.46 -2.25 -5.25; Ta -0.58 2.72 5.11; Ta 0.90 5.31 2.23; Si 1.73 -5.24 -2.04; N 2.34 -4.01 3.63; Si 3.97 -4.39 -0.78; Ta 2.34 -2.31 5.07; Ta -2.04 5.23 2.36; Co -0.46 -5.33 -2.93; Co -1.73 5.57 -1.89; Si -2.57 -5.25 -2.07; Ta 2.35 2.71 5.12; Co 1.70 4.32 -4.19; Si 0.39 5.62 -2.76; Ta 3.81 0.20 5.05; Co 1.71 -4.43 -4.24; Si -4.81 4.22 -0.49; Co 2.62 5.55 -1.94; Si 4.81 -3.11 -3.04; Ta 3.80 -4.84 2.09; Co 0.43 -6.47 -0.50; Ta -3.50 -2.31 5.03; Si 3.96 -0.11 -5.23; Co 0.43 6.55 -0.59; Co -2.68 4.34 -4.19; Si -0.41 4.28 -5.05; N -0.58 1.03 6.54; Co -4.89 3.39 -2.96; Co -2.63 -4.45 -4.25; Si -1.84 -6.47 0.14; N 0.89 -1.47 6.52; Ta -3.49 2.71 5.10; Si -0.42 -4.49 -5.10; Si -1.81 6.57 0.17; Co -1.73 1.24 -6.52; Co -3.94 2.14 -5.21; Si 2.56 6.39 0.16; Si 2.69 -6.37 0.10; Si 1.77 -0.93 -6.63; N -2.04 -1.47 6.51; N 2.35 1.04 6.53; Ta 0.89 -4.82 5.12; N -4.95 3.55 3.69; Co 2.64 1.23 -6.51; N -0.57 6.07 3.73; Si -2.61 -0.94 -6.61; Co 3.91 -5.34 -2.95; Ta -2.04 -4.82 5.11; Ta 0.89 5.22 5.15; Si -3.99 5.63 -2.75; Co -1.74 -3.20 -6.50; N 2.35 6.04 3.73; N -3.49 1.04 6.53; Co 4.86 -2.26 -5.24; Ta -4.94 5.20 2.17; Si 0.42 1.31 -7.38; N 0.89 3.54 6.57; N 5.26 -3.98 3.61; Co -0.49 -0.99 -7.47; N 0.89 -6.52 3.75; Ta -2.03 5.21 5.18; Si 1.75 3.49 -6.56; Co -3.97 6.54 -0.57; N 3.81 -1.47 6.50; N -0.57 -3.98 6.54; Co 2.66 -3.20 -6.48; Ta -0.55 -7.39 2.21; N -2.04 3.54 6.58; N -2.03 -6.52 3.70; Si -2.62 3.47 -6.46; Si 3.96 -4.50 -5.10; Si -1.79 6.46 -4.13; N -3.48 6.03 3.77; Co -1.71 -7.53 -1.89; Si 0.40 -7.47 -2.70; Ta 3.81 -4.81 5.07; N 2.35 -3.97 6.53; Si 0.38 -3.14 -7.35; Ta 0.89 0.20 7.97; Ta -0.55 7.74 2.17; Ta 2.32 -7.36 2.36; Si -1.79 -6.69 -4.17; Si 2.58 6.46 -4.15; Co -0.47 3.48 -7.34; Co 4.85 -6.51 -0.74; Co 2.63 -7.48 -1.92; Si -4.82 4.27 -5.06; Co 0.45 6.51 -5.00; Ta -2.03 0.21 7.99; Si 1.76 7.84 -1.94; Si 2.57 -6.67 -4.17; Co -0.50 7.79 -2.78; Ta -0.58 -2.30 7.95; Co 0.44 -6.63 -5.03; N 3.81 -6.49 3.69; N -3.50 -3.97 6.52; Ta 2.38 7.74 2.34; Ta -0.57 2.70 7.99; Co 3.91 -1.03 -7.44; Si -3.99 1.29 -7.37; Si -2.64 7.86 -1.93; Si 1.75 -5.33 -6.44; Co -1.74 5.60 -6.30; Ta 2.35 -2.30 7.97; Ta -3.50 7.65 2.25; Ta 2.36 2.70 8.01; Si -0.44 8.78 -0.46; Si -2.60 -5.36 -6.49; Ta 3.82 0.20 7.95; Co 2.62 5.60 -6.31; Ta -4.95 5.21 5.15; Co 1.78 -8.68 0.25; Co 1.74 0.01 -8.77; N -4.95 3.54 6.57; Ta -0.57 -7.32 5.15; N -0.57 6.05 6.62; Ta -3.49 -2.29 7.96; Co -3.95 6.50 -5.01; Co -2.67 0.01 -8.73; Co -0.51 -5.42 -7.34; Ta -3.49 2.71 8.02; Si 0.45 5.69 -7.22; Si -1.80 2.22 -8.80; Ta 5.27 -7.28 2.20; N 2.36 6.04 6.61; Ta 2.36 -7.32 5.17; N 0.89 -6.48 6.59; Ta -0.56 7.71 5.16; Si 4.79 -7.49 -2.78; Si 4.80 -3.18 -7.35; N 0.89 8.56 3.71; Ta 0.89 -4.81 8.00; Si -1.80 -2.27 -8.99; N -2.03 -6.48 6.58; N -0.57 0.99 9.42; Co -4.91 3.43 -7.38; Si -0.43 0.05 -9.49; N -2.03 8.50 3.73; N 0.89 -1.48 9.36; Ta -2.03 -4.79 8.00; Co -4.87 7.78 -2.80; Si 2.60 -2.38 -8.95; Ta 0.90 5.21 8.04; N -3.49 6.04 6.63; Co 4.85 -6.63 -5.04; Si 2.60 2.18 -9.08; N -2.03 -1.44 9.38; N 2.34 1.02 9.39; Co 1.72 8.70 -4.08; Ta -2.02 5.21 8.08; Co 1.71 -4.48 -8.59; Co 0.35 2.33 -9.55; Co 0.41 -2.30 -9.57; Co 3.94 -5.41 -7.26; Ta -3.49 7.70 5.19; Co -2.69 4.42 -8.50; Si -4.84 8.71 -0.24; Si -0.42 8.66 -4.92; Co -2.69 8.72 -4.06; N 3.81 -6.48 6.58; Co 1.72 4.47 -8.76; Si -4.03 5.67 -7.17; Co -1.75 -7.59 -6.27; Ta 3.81 -4.80 7.97; N 0.91 3.50 9.41; N -3.48 1.05 9.44; Co -2.66 -4.51 -8.71; Co 2.64 -7.57 -6.25; Si 1.76 7.82 -6.37; N 3.82 -1.47 9.39; N -0.57 -3.98 9.42; Si 3.97 -0.13 -9.50; N -2.01 3.53 9.47; Si 0.33 -7.50 -7.11; Si -2.64 7.83 -6.25; Ta 5.27 -7.31 5.13; Si -0.56 4.59 -9.37; N 2.34 -3.95 9.40; Si -0.39 -4.56 -9.45; N -4.93 8.52 3.76; Co -3.91 2.26 -9.53; Co -0.47 7.80 -7.10; Co 6.06 -8.75 0.24; N -3.48 -3.92 9.41; Ta -4.94 5.21 8.05; Si -1.80 6.54 -8.48; Ta -0.57 -7.31 8.04; Ta 0.92 0.13 10.89; Co 4.79 -2.43 -9.57; Ta -0.56 -2.29 10.76; Si -4.82 8.65 -4.93; Ta -0.51 2.65 10.79; Ta 2.35 -7.31 8.07; Ta -2.04 0.22 10.97; N -0.56 -8.99 6.63; Si 2.58 -6.72 -8.55; Ta -0.56 7.72 8.07; Si 3.89 -4.71 -9.41; N -4.94 3.51 9.46; N -0.56 6.01 9.52; Ta -6.41 7.71 5.18; N 2.36 -8.99 6.63; Ta 2.34 -2.31 10.94; Ta 3.79 0.22 10.80; Si 4.81 -7.55 -7.13; Si -4.77 4.51 -9.41; N 2.35 6.05 9.47; N 0.89 -6.46 9.47; Ta 2.35 2.62 10.95; Si -1.79 -6.71 -9.17; Co 0.54 -6.69 -9.36; Co 0.30 6.75 -9.35; N -2.03 -6.42 9.45; Si 2.60 6.64 -9.17; Ta -3.49 -2.20 10.88; Co -4.91 7.75 -7.19; Ta -3.48 7.71 8.11; Ta -3.48 2.73 10.96; N -3.48 6.04 9.56; Ta 0.93 -4.80 10.93; N 3.82 -6.45 9.45; Ta 5.28 -7.29 8.03; Co -3.80 6.66 -9.32; Ta -2.05 -4.70 10.97; Ta 0.92 5.12 10.94; N 5.27 -8.98 6.61; Co 1.76 8.73 -8.55; Co -2.75 8.72 -8.30; Ta 3.80 -4.70 10.78; Ta -2.00 5.17 11.08; Co 4.70 -6.85 -9.34; Si -0.73 8.71 -9.15; Ta -6.41 7.72 8.07; Ta -4.96 5.18 10.91; Ta -0.59 -7.27 10.88; N -0.57 -8.99 9.54; N 2.36 -8.96 9.55; Ta -0.53 7.73 10.91; Ta 2.37 -7.28 11.05; Si -4.78 8.74 -9.26; Ta -3.45 7.72 11.11; N 5.30 -8.93 9.48; Ta 5.28 -7.23 10.93; Ta -6.44 7.67 10.98"}, "notes_on_the_results": {"doubts": ["r²SCAN gives CoSi moments here that are probably that functional's error, and which have moved its values at such interfaces by up to about 30%. So the other methods are the better guide.", "In r²SCAN, at the interface, the cell without the guest is magnetic, which may be an artefact."]}, "run_times": ["relaxations with the learned potential PET-MAD, which propose the guest's sites, 3 runs (128 to 307 atoms): 52 to 1,294 s each on 16 vCPUs (AMD EPYC).", "r²SCAN relaxation, 2 runs (128 atoms): 131 to 147 s each on 8 vCPUs (AMD EPYC, Intel Xeon).", "r²SCAN single point, with a search for lower electronic states, in the DFT code, 3 runs (128 to 307 atoms): 32 to 782 s each on one H200.", "r²SCAN single point, with a search for lower electronic states, in the DFT code (128 atoms): 1,159 s on 16 vCPUs (AMD EPYC).", "PBEsol stresses of the perfect crystal, for its lattice, in the DFT code (8 atoms): 11 s on 16 vCPUs (AMD EPYC).", "PBEsol single point, with a search for lower electronic states, in the DFT code (128 atoms): 388 s on 16 vCPUs (Intel Xeon).", "PBEsol single point, with a search for lower electronic states, in the DFT code, 3 runs (128 to 307 atoms): 21 to 96 s each on one H200.", "RPBE stresses of the perfect crystal, for its lattice, in the DFT code (8 atoms): 11 s on 16 vCPUs (AMD EPYC).", "RPBE single point, with a search for lower electronic states, in the DFT code (128 atoms): 301 s on 16 vCPUs (AMD EPYC).", "RPBE single point, with a search for lower electronic states, in the DFT code, 5 runs (128 to 307 atoms): 24 to 286 s each on one H100.", "r²SCAN relaxation, 2 runs (307 atoms): 26 to 288 s each on one H200.", "r²SCAN relaxation, 8 runs (307 atoms): 850 to 1,882 s each on 16 vCPUs (AMD EPYC 9755, Intel Xeon, Intel Xeon 6975P-C).", "r²SCAN single point, with a search for lower electronic states, in the DFT code, 10 runs (307 atoms): 165 to 998 s each on one H100.", "PBEsol single point, with a search for lower electronic states, in the DFT code, 4 runs (307 atoms): 43 to 148 s each on one H100.", "RPBE single point, with a search for lower electronic states, in the DFT code, 2 runs (307 atoms): 68 to 130 s each on one H200.", "r²SCAN relaxation, 10 runs (307 atoms): 270 to 508 s each on one H100."]}